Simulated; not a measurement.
{"material": "V2Al5Ge5", "space_group": "Cmcm (63)", "method": "Plane-wave PAW DFT in our DFT code, on a perfect, fully ordered crystal, which may really be disordered, or stable only at another pressure or temperature. The main method, r²SCAN, relaxed it at 0 K within its space group, and searched its primitive cell for a lower electronic or magnetic state. Its Fermi surface is in r²SCAN, PBEsol, LAK (the meta-GGA of Lebeda, Aschebrock and Kümmel), HSE06 and r²SCAN with spin–orbit coupling, all from that structure and any moments, with no further search. Spin–orbit coupling is left out unless it's named. The interpolated bands were cut into sheets at a row of energies, for a thermal mean at 295 K, and Chambers's formula was summed over the electrons' semiclassical orbits on them, without magnetic breakdown. Except in any section on phonons, the scattering isn't calculated. Every state is assumed to have either the same mean free path λ or the same relaxation time, whose size then cancels from the weak-field Hall coefficient. In r²SCAN with spin–orbit coupling the sheets are the program's coarser ones, since the run with the usual ones failed. The Hall tensors for assumed scattering in r²SCAN with spin–orbit coupling, at 295 K, and any bands' parts of them, come instead from further runs, in which our own code summed the weak-field limit of Chambers's formula over the sheets' triangles, with no orbits. Those sheets were cut at the usual accuracy.", "definitions": "The Hall tensor R is that of E = (R B) × J, and is negative for electrons. Its mean is a third of its trace. The Hall density is 1/|eR|, from that mean, and counts the carriers only for a single round pocket. ρλ is the resistivity times an equal path, and its mean is that of the mean conductivity. The Hall mobility is the size of the mean R over the mean resistivity, so in an anisotropic metal it mixes directions. It's left out where the anisotropy is extreme, or puts it above the mobility for every choice of axes. The ballistic conductance is per area of the named plane. x lies along a, y in the plane of a and b, and z at right angles to both.", "tests": "Our tests, as shares of a Hall tensor's largest component (or of 0.5e-10 m³/C, if that is more), for assumed scattering: in the main method, finer meshes and sheets moved about 4,000 metals' tensors at 0 K by a median 0.3%, about one in 100 by over 10%, and the worst by 56%. Our own sum over the triangles stands in for the orbits where the usual sheets failed, where ρλ differs over tenfold between directions, or where the tensors at 0 and 295 K lie very far apart. In PBEsol, VASP with BoltzTraP2 repeated 131 cells of up to 8 atoms within a median 2.5% for equal paths and 5% for equal times, though a tenth were over about 20% off, and the worst 73%. The finer settings moved the mean transverse magnetoresistance at 100 T nm by a median 0.3% of itself and up to 20%, where it's over 0.001%. HSE06's k-mesh is twice as coarse as the others', and neither it nor the phonons' meshes were tested.", "lab_check": "Our Hall coefficients missed their lab check, which was fixed beforehand for equal paths. In 15 nonmagnetic compounds at room temperature, two of them silicides and none an aluminide, the main method's differed from the measured ones by a median 59%, with one sign wrong, and 5 of 14 elements' signs were wrong too. For equal times the compounds' differed by 57%, with no sign wrong. With the phonons' own scattering they differed by 39%, with no sign wrong, in the 14 that gave a value. Most of the measurements are of films or were read off figures, and three doubtful ones were left out. Other studies of three of our worst misses, which we looked for only afterwards, differ from those used by up to tenfold and lie nearer to ours, so these figures may overstate our errors up to twofold.", "doubts": ["Some of these results are doubtful; see the notes after them."], "with_the_phonons'_scattering": "Its phonons weren't calculated, so its stability is unchecked too.", "Hall_coefficient_at_295_K_for_assumed_scattering_1e-10_m3_C": {"r²SCAN": {"equal_mean_free_paths": {"field along a": 0.82, "field along b": -4.8, "field along c": 1.8, "mean": -0.729}, "equal_relaxation_times": {"field along a": 0.718, "field along b": 0.254, "field along c": 6.91, "mean": 2.63}}, "PBEsol": {"equal_mean_free_paths": {"field along a": 0.808, "field along b": -4.88, "field along c": 3.1, "mean": -0.324}, "equal_relaxation_times": {"field along a": 1.29, "field along b": 0.719, "field along c": 9.91, "mean": 3.97}}, "LAK": {"equal_mean_free_paths": {"field along a": 1.31, "field along b": -4.09, "field along c": 1.83, "mean": -0.317}, "equal_relaxation_times": {"field along a": 1.23, "field along b": 1.1, "field along c": 6.38, "mean": 2.9}}, "HSE06": {"equal_mean_free_paths": {"field along a": 0.83, "field along b": -4.12, "field along c": -4.3, "mean": -2.53}, "equal_relaxation_times": {"field along a": 0.553, "field along b": -2.72, "field along c": 2.2, "mean": 0.012}}, "r²SCAN with spin–orbit coupling": {"equal_mean_free_paths": {"field along a": 0.827, "field along b": -4.67, "field along c": 1.86, "mean": -0.66}, "equal_relaxation_times": {"field along a": 0.652, "field along b": 0.344, "field along c": 6.91, "mean": 2.63}}}, "its_mean_for_equal_paths": {"sign": "All 5 methods with a value have it negative, though they share that assumption.", "range_across_methods_1e-10_m3_C": 2.21, "as_percent_of_their_mean_size": 240.0, "equal_times_give_the_opposite_sign_in": ["r²SCAN", "PBEsol", "LAK", "r²SCAN with spin–orbit coupling"]}, "from_that_mean": {"HSE06": {"sign": "as of electrons", "Hall_density_1e22_per_cm3": 2.46, "Hall_density_per_atom": 0.403, "Hall_mobility_for_each_nm_of_path_cm2_V_s": 0.785}}, "by_band_in_r²SCAN_for_equal_paths": {"about": "The bands near the Fermi level, upwards in energy, but for those with next to no part. Two that a screw axis sticks together on a face of the zone count as one.", "bands": [{"percent_of_the_conductivity": 2.1, "part_of_the_mean_Hall_coefficient_1e-10_m3_C": 1.45}, {"percent_of_the_conductivity": 87.7, "part_of_the_mean_Hall_coefficient_1e-10_m3_C": 1.83}, {"percent_of_the_conductivity": 10.2, "part_of_the_mean_Hall_coefficient_1e-10_m3_C": -4.01}]}, "magnetoresistance": {"about": "The rise of the resistivity in a field, in % and to no finer than 0.001, for equal paths. It depends only on the field times the path. A mean is over fields and currents along x, y and z. These values have no lab check.", "transverse_mean": {"r²SCAN": {"100 T nm": 2.3, "1000 T nm": 57.0}, "PBEsol": {"100 T nm": 2.4, "1000 T nm": 58.0}, "LAK": {"100 T nm": 2.3, "1000 T nm": 56.0}, "HSE06": {"100 T nm": 2.6, "1000 T nm": 51.0}, "r²SCAN with spin–orbit coupling": {"100 T nm": 2.9, "1000 T nm": 67.0}}, "longitudinal_mean": {"r²SCAN": {"100 T nm": 0.7, "1000 T nm": 12.0}, "PBEsol": {"100 T nm": 0.8, "1000 T nm": 13.0}, "LAK": {"100 T nm": 0.67, "1000 T nm": 12.0}, "HSE06": {"100 T nm": 0.81, "1000 T nm": 14.0}, "r²SCAN with spin–orbit coupling": {"100 T nm": 0.65, "1000 T nm": 10.0}}, "in_r²SCAN_at_100_T_nm": {"field along x": {"current along x": 1.1, "current along y": 1.6, "current along z": 2.1}, "field along y": {"current along x": 4.2, "current along y": 0.59, "current along z": 2.0}, "field along z": {"current along x": 2.7, "current along y": 1.3, "current along z": 0.45}}}, "Fermi_surface": {"r²SCAN": {"rho_lambda_1e-16_ohm_m2": {"along a": 41.1, "along b": 28.6, "along c": 23.8, "mean": 29.6}, "mean_speed_1e5_m_s": 4.13, "ballistic_conductance_1e15_S_m2": {"(001)": 0.287, "(100)": 0.196, "(010)": 0.248, "(110)": 0.213, "(101)": 0.223, "(011)": 0.276, "(111)": 0.23}}, "PBEsol": {"rho_lambda_1e-16_ohm_m2": {"along a": 42.2, "along b": 26.7, "along c": 22.8, "mean": 28.6}, "mean_speed_1e5_m_s": 3.98, "ballistic_conductance_1e15_S_m2": {"(001)": 0.299, "(100)": 0.197, "(010)": 0.263, "(110)": 0.216, "(101)": 0.225, "(011)": 0.29, "(111)": 0.234}}, "LAK": {"rho_lambda_1e-16_ohm_m2": {"along a": 39.0, "along b": 27.6, "along c": 24.9, "mean": 29.4}, "mean_speed_1e5_m_s": 4.38, "ballistic_conductance_1e15_S_m2": {"(001)": 0.277, "(100)": 0.203, "(010)": 0.253, "(110)": 0.219, "(101)": 0.226, "(011)": 0.274, "(111)": 0.234}}, "HSE06": {"rho_lambda_1e-16_ohm_m2": {"along a": 50.5, "along b": 28.0, "along c": 26.7, "mean": 32.3}, "mean_speed_1e5_m_s": 4.85, "ballistic_conductance_1e15_S_m2": {"(001)": 0.254, "(100)": 0.171, "(010)": 0.243, "(110)": 0.188, "(101)": 0.193, "(011)": 0.259, "(111)": 0.202}}, "r²SCAN with spin–orbit coupling": {"rho_lambda_1e-16_ohm_m2": {"along a": 41.2, "along b": 28.5, "along c": 24.1, "mean": 29.7}, "mean_speed_1e5_m_s": 4.09, "ballistic_conductance_1e15_S_m2": {"(001)": 0.284, "(100)": 0.196, "(010)": 0.248, "(110)": 0.212, "(101)": 0.222, "(011)": 0.274, "(111)": 0.229}}}, "at_0_K": {"Hall_coefficient_1e-10_m3_C": {"r²SCAN": {"equal_mean_free_paths": {"field along a": 1.07, "field along b": -5.31, "field along c": 2.69, "mean": -0.515}, "equal_relaxation_times": {"field along a": 1.04, "field along b": 0.382, "field along c": 6.79, "mean": 2.74}}}, "largest_change_of_a_component_with_finer_meshes_and_sheets_in_r²SCAN": {"equal_mean_free_paths": {"1e-10_m3_C": 0.009, "percent_of_the_largest_component": 0.2}, "equal_relaxation_times": {"1e-10_m3_C": 0.022, "percent_of_the_largest_component": 0.3}}}, "copper_calculated_likewise": {"Hall_coefficient_at_295_K_1e-10_m3_C": {"with_the_phonons'_scattering": {"r²SCAN": -0.399, "PBEsol": -0.389, "RPBE": -0.477}, "equal_mean_free_paths": {"r²SCAN": -0.357, "PBEsol": -0.358, "LAK": -0.35, "HSE06": -0.375}, "equal_relaxation_times": {"r²SCAN": -0.452, "PBEsol": -0.453, "LAK": -0.444, "HSE06": -0.472}}, "transverse_magnetoresistance_at_100_T_nm_percent": {"r²SCAN": 0.027, "PBEsol": 0.027, "LAK": 0.027, "HSE06": 0.028}}, "structure_in_r²SCAN": {"conventional_cell": {"lengths_A": [5.3751, 12.8469, 11.3788], "angles_deg": [90.0, 90.0, 90.0]}, "primitive_vectors_A": [[2.6875, -6.4235, 0.0], [2.6875, 6.4235, 0.0], [0.0, 0.0, 11.3788]], "fractional_sites": [["V", 0.1373, 0.3548, 0.25], ["V", 0.8627, 0.6452, 0.75], ["V", 0.6452, 0.8627, 0.25], ["V", 0.3548, 0.1373, 0.75], ["Al", 0.7115, 0.2885, 0.25], ["Al", 0.2885, 0.7115, 0.75], ["Al", 0.957, 0.043, 0.6278], ["Al", 0.043, 0.957, 0.1278], ["Al", 0.957, 0.043, 0.8722], ["Al", 0.043, 0.957, 0.3722], ["Al", 0.6656, 0.3344, 0.5474], ["Al", 0.3344, 0.6656, 0.0474], ["Al", 0.6656, 0.3344, 0.9526], ["Al", 0.3344, 0.6656, 0.4526], ["Ge", 0.2218, 0.7782, 0.25], ["Ge", 0.7782, 0.2218, 0.75], ["Ge", 0.8433, 0.1567, 0.057], ["Ge", 0.1567, 0.8433, 0.557], ["Ge", 0.8433, 0.1567, 0.443], ["Ge", 0.1567, 0.8433, 0.943], ["Ge", 0.5338, 0.4662, 0.1335], ["Ge", 0.4662, 0.5338, 0.6335], ["Ge", 0.5338, 0.4662, 0.3665], ["Ge", 0.4662, 0.5338, 0.8665]]}, "notes_on_the_results": {"doubts": ["In HSE06 the program warned of a possible lower state, with a gap or unpaired spins, though true metals can get that warning too. None was searched for.", "The mean Hall coefficient's sign depends on the scattering: r²SCAN's for equal paths is the opposite of that for equal times, and so may be wrong.", "In r²SCAN its bands' parts of the mean Hall coefficient for equal paths nearly cancel, so unequal scattering could change even its sign."]}, "run_times": ["r²SCAN relaxation of the crystal, with a search for lower electronic states, in our DFT code (24 atoms): 710 s on 32 vCPUs (Intel Xeon).", "r²SCAN Fermi sheets at 295 K, with their orbits in a magnetic field, in our DFT code (24 atoms): 230 s on 16 vCPUs (AMD EPYC).", "r²SCAN Fermi sheets at 0 K, with their orbits in a magnetic field, in our DFT code, 2 runs (24 atoms): 129 to 156 s each on 16 vCPUs (AMD EPYC, Intel Xeon).", "PBEsol Fermi sheets at 295 K, with their orbits in a magnetic field, in our DFT code (24 atoms): 1,020 s on 16 vCPUs (Intel Xeon).", "LAK Fermi sheets at 295 K, with their orbits in a magnetic field, in our DFT code (24 atoms): 185 s on 16 vCPUs (AMD EPYC).", "HSE06 Fermi sheets at 295 K, with their orbits in a magnetic field, in our DFT code (24 atoms): 1,628 s on 16 vCPUs (Intel Xeon).", "r²SCAN with spin–orbit coupling Fermi sheets at 295 K, with their orbits in a magnetic field, in our DFT code, in which at least one calculation stopped for want of memory: 1,860 s on 16 vCPUs (Intel Xeon).", "r²SCAN with spin–orbit coupling Fermi sheets at 295 K, with their orbits in a magnetic field, in our DFT code (24 atoms): 543 s on 16 vCPUs (Intel Xeon).", "r²SCAN with spin–orbit coupling Fermi sheets at 295 K, for the sum over their triangles, in our DFT code (24 atoms): 543 s on 16 vCPUs (AMD EPYC).", "r²SCAN with spin–orbit coupling Fermi sheets at 295 K, for the sum over their triangles, in our DFT code, in which at least one calculation stopped for want of memory (24 atoms): 518 s on 16 vCPUs (Intel Xeon).", "r²SCAN with spin–orbit coupling Fermi sheets at 295 K, for the sum over their triangles, in our DFT code (24 atoms): 1,784 s on 32 vCPUs (Intel Xeon)."]}